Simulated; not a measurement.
{"formula": "NaCuO2", "space_group": "C2/m", "property": "Seebeck coefficient against doping and temperature", "of": {"carriers": "holes"}, "method": {"name": "Boltzmann equation at a constant relaxation time, on HSE06's bands with spin–orbit coupling", "program": "The DFT code and BoltzTraP2 26.3.1", "known_error": "In our tests on 16 doped crystals with gaps under 1 eV in r²SCAN, it missed 66 measured coefficients by 20 μV/K in the median, and nine in ten by under 70. Our tests had bands that were fitted to HSE06's levels at fewer k-points."}, "notes": ["Each mass is that of one parabolic band with as many holes and the same conductivity or Seebeck coefficient.", "The values without an axis are for grains of all orientations side by side. In so low a symmetry the axes are the conductivity's principal ones, which are found anew at each doping and temperature.", "While one sign of carrier conducts, the coefficient depends on how the relaxation time changes with energy, and not on its length. The second set of values has scattering in proportion to the density of states, which in doped crystals missed measurements by more, nearly always falling short, and sometimes had the wrong sign.", "Doping only moves the Fermi level in the static crystal's bands, which is crude at 10²¹ per cm³. Phonon drag and polarons are left out, and whether the crystal can be so doped or so heated isn't calculated.", "The remaining notes are on the crystal's structure and ground state.", "In our tests on oxides and fluorides of Cu or Ag that is beyond divalent, the gap in r²SCAN was typically 45 to 65% narrower than HSE06's, which may itself be too wide."], "caution": "Some of these results are doubtful; see the notes after them.", "values": {"net_doping_per_cm3": [1e+18, 1e+19, 1e+20, 1e+21], "seebeck_coefficient_microvolt_per_K": {"300 K": [692, 494, 301, 154], "600 K": [832, 634, 437, 252], "900 K": [886, 688, 490, 295]}, "seebeck_coefficient_with_scattering_by_density_of_states_microvolt_per_K": {"300 K": [623, 425, 231, 68], "600 K": [736, 538, 342, 165], "900 K": [811, 613, 416, 229]}, "seebeck_coefficient_by_axis_microvolt_per_K": {"best conducting": {"300 K": [673, 475, 281, 120], "600 K": [784, 586, 488, 295], "900 K": [916, 717, 518, 319]}, "second": {"300 K": [735, 537, 347, 212], "600 K": [884, 686, 389, 205], "900 K": [840, 642, 444, 250]}, "third": {"300 K": [677, 479, 283, 109], "600 K": [798, 599, 403, 224], "900 K": [906, 708, 511, 325]}}, "conductivity_over_relaxation_time_1e18_per_ohm_m_s": {"300 K": [0.0091, 0.091, 0.9, 8.5], "600 K": [0.0085, 0.085, 0.85, 8.4], "900 K": [0.0081, 0.081, 0.81, 8.0]}, "conductivity_over_relaxation_time_by_axis_1e18_per_ohm_m_s": {"best conducting": {"300 K": [0.017, 0.17, 1.7, 14], "600 K": [0.012, 0.12, 1.2, 13], "900 K": [0.014, 0.14, 1.4, 14]}, "second": {"300 K": [0.008, 0.08, 0.81, 9.6], "600 K": [0.012, 0.12, 1.2, 11], "900 K": [0.0091, 0.091, 0.9, 8.5]}, "third": {"300 K": [0.0022, 0.022, 0.22, 1.8], "600 K": [0.0016, 0.016, 0.15, 1.4], "900 K": [0.0014, 0.014, 0.14, 1.4]}}, "fermi_level_below_the_valence_band_top_eV": {"300 K": [-0.14, -0.08, -0.02, 0.07], "600 K": [-0.35, -0.23, -0.11, 0.02], "900 K": [-0.58, -0.41, -0.23, -0.04]}, "conductivity_mass_in_electron_masses": {"300 K": [3.1, 3.1, 3.1, 3.3], "600 K": [3.3, 3.3, 3.3, 3.4], "900 K": [3.5, 3.5, 3.5, 3.5]}, "seebeck_mass_in_electron_masses": {"300 K": [4.6, 4.7, 4.8, 6.4], "600 K": [6.9, 6.9, 6.9, 7.5], "900 K": [7.0, 7.0, 7.0, 7.0]}, "highest_power_factor_over_relaxation_time_1e10_W_per_m_K2_s": {"300 K": 20, "600 K": 53, "900 K": 70}, "doping_at_that_power_factor_per_cm3": {"300 K": 1e+21, "600 K": 1e+21, "900 K": 1e+21}, "seebeck_coefficient_at_that_power_factor_microvolt_per_K": {"300 K": 154, "600 K": 252, "900 K": 295}, "gap_of_these_bands_eV": 2.52}, "structure": {"cell": {"a": 6.387, "b": 2.729, "c": 6.167, "beta": 122.13}, "sites": [["Na", "2a", 0, 0, 0], ["Cu", "2d", 0, 0.5, 0.5], ["O", "4i", 0.1589, 0, 0.727]], "relaxed_in": "r²SCAN", "starting_structure": "a measured one from the Crystallography Open Database"}, "ground_state": {"method": "r²SCAN", "program": "dft", "energy_above_hull_meV_per_atom": 0, "magnetic_order": "none"}, "notes_on_the_results": {"notes": ["HSE06's levels were calculated at every k-point. A rough fit to them, from r²SCAN's bands, served only to choose the first of those k-points.", "The bands have a gap of 2.52 eV, against a gap of 0.86 eV in r²SCAN with spin–orbit coupling.", "Within 0.3 eV of their top, the valence bands have maxima at the zone-boundary point k = (0, 0, 0.5) (one valley) and at the zone-boundary point k = (0.5, 0.5, −0.5) (one valley, 0.13 eV lower). Here k is in the reciprocal axes of the conventional cell. Valleys with a barrier of under 15 meV between them count as one. Where two bands cross, the interpolation can make the crossing look like a valley.", "The sums count the calculated bands' states within 1.2 eV of the band edges, with BoltzTraP2's limit on the Fermi function's argument (fd._FD_XMAX) set to 60. For the second set, our script finds the mean squared velocity at each energy in bins of 0.005 meV, on up to eight randomly shifted k-meshes.", "BoltzTraP2 interpolated the bands from 695 k-points that symmetry leaves distinct, and misses further points near the edges by about 1 meV. As a check, the sums were repeated with those further points in the interpolation, with other random shifts. That changes the given tables of Seebeck coefficients and conductivities by 1% or less, with a coefficient's size taken as at least 86 μV/K and at most 500.", "The highest power factor is sought among the dopings of 10¹⁷ to 10²¹ per cm³ that give the coefficient the carriers' own sign, and leave the Fermi level within 0.5 eV of the gap. At 300, 600 and 900 K it is still rising at one of those limits."]}, "run_times": {"this_property": ["r²SCAN+SOC single point with band energies, 7 runs (4 atoms, 450 k-points): from 5 s (bands at 156 k-points) to 11 s (bands at 242 k-points) on 16 vCPUs (AMD EPYC), summing to 52 s.", "Gaussian-process model of a hybrid's correction to the bands, 4 runs: 2 s each on 4 vCPUs, summing to 8 s.", "HSE06+SOC single point with band energies, 3 runs (4 atoms, 192 k-points, light settings): from 21 s (bands at 20 k-points) to 26 s (bands at 28 k-points) on 16 vCPUs (AMD EPYC), summing to 70 s.", "HSE06+SOC single point with band energies, 4 runs (4 atoms, 192 k-points, light settings): from 26 s (bands at 11 k-points) to 4.0 min (bands at 246 k-points) on 16 vCPUs (Intel Xeon), summing to 11 min.", "BoltzTraP2, band interpolation and Boltzmann transport, 2 runs (4 atoms, 4 bands): 25 s (695 irreducible k-points) and 25 s (735 irreducible k-points) on 4 vCPUs (AMD EPYC).", "BoltzTraP2, band interpolation and search for valleys (4 atoms, 4 bands, 695 irreducible k-points): 19 s on 4 vCPUs (AMD EPYC).", "Together these used 3.6 vCPU-hours."]}}